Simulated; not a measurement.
{"formula": "Rh2PdB2", "space_group": "Cc", "property": "Bader charges", "method": {"name": "r²SCAN, with Bader's analysis of the density", "program": "our DFT code", "known_error": "In our tests on over 100 crystals, our DFT code's and VASP's mean charges of an element differed by 0.01 e in the median, and by about 0.3 e at most, in perchlorates, where our DFT code's match a calculation with all the electrons."}, "notes": ["A Bader charge is not an oxidation state: in a salt it's usually smaller, and in an alloy it also counts how the atoms share the space.", "Our own script averages the atoms' charges, and gives any maximum of the density on a bond between two like atoms of a non-metal or metalloid to those atoms.", "Electrons between the atoms, as in an electride, count as an atom's unless the density has a maximum there."], "values": {"mean_charges_e": {"Rh": -0.12, "Pd": -0.07, "B": 0.16}, "mean_basin_volumes_Å3": {"Rh": 14.7, "Pd": 14.6, "B": 6.4}}, "structure": {"cell": {"a": 9.249, "b": 5.372, "c": 5.484, "beta": 123.58}, "sites": [["Rh", "4a", 0, 0.0734, 0], ["Rh", "4a", 0.1753, 0.3996, 0.5006], ["Pd", "4a", 0.3529, 0.0702, 0.9981], ["B", "4a", 0.1008, 0.2481, 0.7823], ["B", "4a", 0.243, 0.2605, 0.2177]], "relaxed_in": "r²SCAN", "starting_structure": "a calculated one from the Alexandria database"}, "ground_state": {"method": "r²SCAN", "program": "our DFT code", "energy_above_hull_meV_per_atom": 79, "magnetic_order": "none"}, "run_times": {"this_property": ["Our DFT code, r²SCAN single point with Bader charges (10 atoms, 9×9×9 k-mesh): 45 s on 16 vCPUs (Intel Xeon)."]}}